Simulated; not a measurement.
{"film": "amorphous Ga–Zn oxide (Ga:Zn = 5:1)", "defect": "an oxygen vacancy", "method": "Plane-wave PAW DFT in VASP 6.6.1, with the potentials In_d, Ga_d_GW, Zn, O and H, at 450 eV, in a periodic amorphous cell of about 72 metal atoms, made self-consistent at the one k-point (¼, ¼, ¼). Each run begins with a rough one in PBEsol, which in a charged cell gives a BRMIX warning, as it starts from neutral atoms. Every run is a single point at a structure that r²SCAN relaxed in our DFT code, in a cell that a learned potential had quenched. A defect's structure is a minimum from a search about one site. It needn't be the lowest there, nor its charge the stable one. The cell has one defect for about 100 O, and a uniform background cancels any charge. Its O are matched to the perfect film's by the least movement, which also names any vacant site, and a distance from the defect is from the nearest of that site and its H. r²SCAN and LAK are meta-GGAs, and HSE06 is a screened hybrid. A hyperfine coupling, as ESR or ENDOR sees it, is between the cell's one unpaired electron and a nucleus, with the atoms at rest, scalar relativity and no spin–orbit coupling. It has an isotropic (Fermi contact) part and a dipolar one, and its principal values include both. The core's polarisation is included for O, and left out for the metals. The nuclear g-factors are 5.586 for ¹H, −0.758 for ¹⁷O, 1.231 for ¹¹⁵In, 1.344 for ⁶⁹Ga and 0.350 for ⁶⁷Zn, from PySCF's table. An atom's spin is that within its own sphere, so the atoms' spins add up to less than one, and H's small sphere holds only about 37% of a neutral H atom's. The spread is the share of the atoms over which the spin lies, by the participation ratio of their spins' sizes. The pattern's standard deviation is that in field of all the ESR lines together, resolved splittings included, from the couplings of all the cell's In, Ga and H, taken as those isotopes, over all directions, at a g of 2 and in a much greater field. It isn't one line's width, and where one nucleus gives most of it, ESR may see separate lines. In, Ga and Zn count as bonded to O within 2.65, 2.35 and 2.5 Å, and to H within 2.45, 2.2 and 2.25, and H to O within 1.3.", "film's_making": "The film is modelled by 8 cubic, periodic and stoichiometric cells of 174 atoms, with no surface and no hydrogen of their own. A learned potential cooled each from a melt, at 10 K/ps from 1,900 to 700 K, at no pressure. r²SCAN relaxed the cells to zero pressure, though a cube keeps a shear stress of about 1 GPa, and aged them: it put a vacancy (neutral, and +2) or a proton at each O, or a hydride beside each metal atom, relaxed, undid that and relaxed again, and kept any form that was over 0.04 eV lower with no O–O or metal–metal bond. A wider search can still find lower ones. A sputtered or ALD film isn't made so, and its structure may differ.", "known_errors": "Such a form is almost never the stable one, and many sites have none. Of about 2,100, 99% lay over the mean of the two neighbouring charges in HSE06, and a neutral H atom by 1.7 to 3.2 eV. In eight small radicals in r²SCAN, each element's largest principal values were on average within 3% of those of PySCF with all electrons. In another, whose spin lies in a p orbital of O, r²SCAN's isotropic part there was 50% too large, and HSE06's 4%. At a Zn with spin in its d shell, the core's term that is left out can exceed the isotropic coupling. In six defects' cells in r²SCAN, four k-points moved the largest isotropic coupling by at most 3%, though in three the gap closed, so a larger cell, which wasn't tried, might not hold the electron so. LAK's and HSE06's values are at r²SCAN's structure, and would differ at their own. No second code has repeated a film.", "lab_check": "Against the largest principal values at ten nuclei, of interstitial Zn in ZnSe, H in CaF₂, muonium in MgO and the radicals ZnH, GaO and InO, HSE06's median miss was 5%, with eight within 30%, which passes our bars of 15% and three quarters. r²SCAN's was 5%, and LAK's 6%. But the only Ga and In among them, in GaO and InO, were 46 and 68% too small in HSE06, 30 and 44% in r²SCAN, and 10 and 12% in LAK. We found no measured coupling of a vacancy, or in a film.", "series": "Hyperfine couplings: oxygen vacancies in amorphous Ga–Zn oxide (Ga:Zn = 5:1)", "cell": {"name": "cell 3, site 92", "atoms_with_no_defect": "Ga60 Zn12 O102", "side_Å": 12.83, "film's_density_g/cm³": 5.2}, "charge": "+1", "metals_about_the_vacant_site_in_the_perfect_film": "Ga3", "atoms_within_4_Å_of_the_defect_or_described_below,_by_their_numbers_in_this_cell,_xyz_in_Å": "the vacant site: 0.00 0.00 0.00; O 73: -1.03 0.25 -1.34; Ga 40: -1.73 -0.14 0.47; Ga 48: 1.11 -1.30 0.86; Ga 33: -0.25 1.88 -1.61; O 159: 1.41 2.15 -0.80; O 115: -1.72 -1.18 2.05; O 134: 2.79 -0.90 0.22; O 92: 1.10 -0.72 2.66; O 112: 1.73 -0.21 -2.49; Zn 68: 2.80 0.72 -0.98; O 135: -2.61 1.35 1.10; O 83: -3.08 -0.92 -0.61; O 163: 1.12 -3.10 0.53; Ga 34: -2.54 -0.35 -2.30; O 129: -1.71 2.97 -1.45; Ga 14: -0.44 -1.32 3.45; O 89: 0.14 -2.90 -2.38; Ga 52: 1.55 -1.96 -3.08; Ga 47: -3.45 -1.76 2.55", "electrons": "one more than O²⁻, OH⁻, H⁻ and H₂ need", "spin's_spread": {"r²SCAN": 0.036, "LAK": 0.038, "HSE06": 0.033}, "atom_with_the_most_spin_in_its_sphere": {"r²SCAN": "Ga 48", "LAK": "Ga 48", "HSE06": "Ga 48"}, "nuclei,_which_are_any_H_and_the_atoms_with_the_most_spin_or_contact_density": [{"nucleus": "⁶⁹Ga of atom 48", "neighbours": "O at 1.83, 1.83 and 1.89 Å; nearest metal Ga at 3.03 Å", "from_the_defect_Å": 1.91, "in_the_perfect_film": "O at 1.83, 1.84, 1.90 and 1.90 Å; nearest metal Zn at 3.16 Å", "moved_from_there_Å": 0.22, "spin_in_s,_p_and_d": {"r²SCAN": "0.100 0.104 0.007", "LAK": "0.100 0.099 0.006", "HSE06": "0.103 0.107 0.009"}, "isotropic_coupling_MHz": {"r²SCAN": 1928, "LAK": 1954, "HSE06": 1963}, "principal_values_MHz": {"r²SCAN": [1859, 1861, 2063], "LAK": [1882, 1884, 2095], "HSE06": [1892, 1894, 2103]}}, {"nucleus": "⁶⁹Ga of atom 40", "neighbours": "O at 1.84, 1.88, 1.89 and 1.98 Å; nearest metal Ga at 2.89 Å", "from_the_defect_Å": 1.8, "in_the_perfect_film": "O at 1.82, 1.82, 1.86 and 1.88 Å; nearest metal Ga at 3.13 Å", "moved_from_there_Å": 0.18, "spin_in_s,_p_and_d": {"r²SCAN": "0.027 0.030 0.010", "LAK": "0.025 0.027 0.010", "HSE06": "0.027 0.031 0.011"}, "isotropic_coupling_MHz": {"r²SCAN": 533, "LAK": 505, "HSE06": 519}, "principal_values_MHz": {"r²SCAN": [509, 513, 579], "LAK": [479, 482, 553], "HSE06": [494, 497, 565]}}, {"nucleus": "¹⁷O of atom 163", "neighbours_(and_how_many_O_each_metal_has)": "Ga at 1.83 Å (3 O), Zn at 1.91 Å (5 O), Zn at 1.97 Å (4 O)", "from_the_defect_Å": 3.34, "in_the_perfect_film": "Ga at 1.83 Å (4 O), Zn at 1.92 Å (5 O), Zn at 1.99 Å (4 O)", "moved_from_there_Å": 0.17, "spin_in_s,_p_and_d": {"r²SCAN": "0.005 0.057 0.000", "LAK": "0.005 0.061 0.000", "HSE06": "0.005 0.054 0.000"}, "isotropic_coupling_MHz": {"r²SCAN": -45.4, "LAK": -47.0, "HSE06": -43.5}, "principal_values_MHz": {"r²SCAN": [-33.6, -33.8, -68.8], "LAK": [-35.3, -35.6, -70.1], "HSE06": [-32.3, -32.3, -66.0]}}, {"nucleus": "¹⁷O of atom 92", "neighbours_(and_how_many_O_each_metal_has)": "Ga at 1.83 Å (4 O), Ga at 1.89 Å (3 O), Ga at 1.94 Å (5 O)", "from_the_defect_Å": 2.97, "in_the_perfect_film": "Ga at 1.84 Å (4 O), Ga at 1.90 Å (4 O), Ga at 1.95 Å (5 O)", "moved_from_there_Å": 0.04, "spin_in_s,_p_and_d": {"r²SCAN": "0.007 0.048 0.000", "LAK": "0.008 0.052 0.000", "HSE06": "0.008 0.046 0.000"}, "isotropic_coupling_MHz": {"r²SCAN": -68.0, "LAK": -69.2, "HSE06": -68.2}, "principal_values_MHz": {"r²SCAN": [-57.6, -58.2, -88.2], "LAK": [-59.2, -59.4, -89.1], "HSE06": [-58.0, -58.8, -87.9]}}, {"nucleus": "⁶⁹Ga of atom 34", "neighbours": "O at 1.85, 1.87, 1.88 and 1.89 Å; nearest metal Ga at 2.89 Å", "from_the_defect_Å": 3.44, "in_the_perfect_film": "O at 1.78, 1.86, 1.90 and 1.90 Å; nearest metal Ga at 3.07 Å", "moved_from_there_Å": 0.45, "spin_in_s,_p_and_d": {"r²SCAN": "0.005 0.003 0.001", "LAK": "0.005 0.003 0.001", "HSE06": "0.004 0.003 0.001"}, "isotropic_coupling_MHz": {"r²SCAN": 101, "LAK": 92, "HSE06": 84}, "principal_values_MHz": {"r²SCAN": [98, 100, 106], "LAK": [89, 90, 98], "HSE06": [81, 82, 88]}}, {"nucleus": "⁶⁹Ga of atom 47", "neighbours": "O at 1.83, 1.85, 1.87 and 1.89 Å; nearest metal Ga at 3.07 Å", "from_the_defect_Å": 4.64, "in_the_perfect_film": "O at 1.83, 1.86, 1.86 and 1.89 Å; nearest metal Ga at 3.06 Å", "moved_from_there_Å": 0.11, "spin_in_s,_p_and_d": {"r²SCAN": "0.003 0.004 0.001", "LAK": "0.003 0.004 0.001", "HSE06": "0.003 0.004 0.001"}, "isotropic_coupling_MHz": {"r²SCAN": 61.4, "LAK": 55.7, "HSE06": 52.6}, "principal_values_MHz": {"r²SCAN": [58.3, 58.4, 67.5], "LAK": [52.5, 52.6, 62.1], "HSE06": [49.6, 49.7, 58.6]}}], "ESR_pattern's_standard_deviation_mT": {"whole": {"r²SCAN": 80.2, "LAK": 80.8, "HSE06": 81.3}, "without_the_nucleus_that_adds_most": {"r²SCAN": 22.0, "LAK": 20.8, "HSE06": 21.3}}, "run_times": ["r²SCAN single point with spin, and hyperfine couplings, in VASP (173 atoms): 1,197 s on 16 vCPUs (Intel Xeon).", "LAK single point with spin, and hyperfine couplings, in VASP (173 atoms): 2,438 s on 16 vCPUs (Intel Xeon).", "HSE06 single point with spin, and hyperfine couplings, in VASP (173 atoms): 2,838 s on 32 vCPUs (Intel Xeon)."]}